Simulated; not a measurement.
{"formula": "Cs3Sm2HoTe6", "space_group": "C2/m", "property": "band gap", "method": {"name": "HSE06, without phonons or spin–orbit coupling, but for the values that name the coupling", "program": "our DFT code", "known_error": "In our tests on six semiconductors with 4f electrons in the core, HSE06's gap was narrower than the measured one, mostly an edge of absorption, by 0.35 eV on average and by up to 0.6."}, "notes": ["HSE06's band edges were sought on its k-mesh, at points where the ground state's bands lie at or near their edges, and where its own levels pointed to a narrower gap. So a place that symmetry doesn't fix is usually taken from those bands, and is only rough.", "Real 4f levels can lie within the gap, and absorb light below it.", "Coordinates of k are in the reciprocal axes of the conventional cell.", "The remaining notes are on the crystal's structure and ground state.", "Sm and Ho are calculated as trivalent, with their 4f electrons held in the core, so those moments and levels are left out. Their PAW files are pslibrary's, regenerated with an added f projector that was set by agreement with VASP.", "Sm's empty 4f level may really lie below the conduction band, and narrow the gap.", "The ground state's values with spin–orbit coupling are our DFT code's without it, plus the changes that VASP finds in r²SCAN, since our DFT code can't add it with our PAW files that hold 4f electrons in the core."], "caution": "The crystal's structure or ground state is in some doubt; see the notes after the results.", "structure": {"cell": {"a": 7.86, "b": 13.613, "c": 9.244, "beta": 106.47}, "sites": [["Cs", "2a", 0, 0, 0], ["Cs", "4g", 0, 0.3311, 0], ["Sm", "4h", 0, 0.1664, 0.5], ["Ho", "2d", 0, 0.5, 0.5], ["Te", "4i", 0.2372, 0, 0.6941], ["Te", "8j", 0.2281, 0.3362, 0.693]], "relaxed_in": "r²SCAN+rVV10", "starting_structure": "a calculated one from the Alexandria database"}, "values": {"band_gap_eV": 1.87, "gap_type": "indirect", "valence_top_at": "Γ", "conduction_bottom_at": "zone-boundary point k = (0, 1, 0)", "least_direct_gap_eV": 2.48, "least_direct_gap_at": "near k = (0.51, 0.3, −0.45)", "band_gap_with_spin_orbit_eV": 1.57, "least_direct_gap_with_spin_orbit_eV": 2.35}, "ground_state": {"method": "r²SCAN+rVV10", "program": "our DFT code", "energy_above_hull_meV_per_atom": 2, "band_gap_eV": 1.5, "band_gap_with_spin_orbit_eV": 1.2, "magnetic_order_without_4f_moments": "none"}, "notes_on_the_results": {"notes": ["The gap with spin–orbit coupling is HSE06's, less the 0.30 eV that the coupling takes from the gap in VASP's r²SCAN on this structure. That is only an estimate, and may be too wide, since VASP's band edges weren't searched for. The least direct gap with it is estimated in the same way. The coupling can't be added in our DFT code, since our PAW files with 4f electrons in the core are only scalar-relativistic.", "The remaining notes are on the crystal's structure and ground state.", "The ground state's band edges weren't searched for again with spin–orbit coupling, so its gap with that may be too wide."]}, "run_times": {"this_property": ["Our DFT code, HSE06 single point with band energies (12 atoms, 36 k-points, bands at 6 k-points): 5.9 min on 32 vCPUs (Intel Xeon)."]}}